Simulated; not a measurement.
{"formula": "KSi2N3", "space_group": "Cmc2_1", "property": "orbital make-up of the electronic states", "method": {"name": "r²SCAN, with Löwdin's projections of the states", "program": "our DFT code", "known_error": "In our tests on 61 crystals, our DFT code and VASP agreed within 0.05 eV on a centre and 1 point on a share nine times in ten, but another choice of orbitals often changes a share by 10 to 60% of itself, and typically moves a centre by 0.1 eV, or by 0.3 for an early metal's d and 0.7 for a metal's p."}, "notes": ["Our DFT code projects the states on free atoms' orbitals, made orthogonal by Löwdin's method, and our own script averages over energy, so counts and shares are approximate.", "A shell's centre is the mean energy of the middle 80% of its filled states, over all its element's atoms, and its marks are the means around their 10% and 90% points. Its count includes its share of the bonds, so a formally empty shell has one too.", "What a shell has below the lowest energy that is counted, as in the 2s bands of N, O and F, is left out, so its count can be short.", "Energies are from the valence-band top, and states are counted down to −12 eV, or −17 for K 3p. A shell may have gaps between its marks, so its centre is a mean and needn't be a level. Weight in a distant band can pull a mark far out, and the centre too.", "The shares of the highest filled and the lowest empty state are means over any states that are degenerate with them. Those within 0.3 eV can differ, since a flatter band nearby can outweigh that state.", "The remaining notes are on the crystal's structure and ground state.", "The gap in r²SCAN is typically 20 to 30% too narrow, by our tests."], "caution": "Some of these results are doubtful; see the notes after them.", "values": {"filled_shells": {"K 3p": {"electrons_per_atom": 5.9, "centre_eV": -12.79, "lower_mark_eV": -13.4, "upper_mark_eV": -12.2}, "Si 3p": {"electrons_per_atom": 1.2, "centre_eV": -5.3, "lower_mark_eV": -7.8, "upper_mark_eV": -2.4}, "N 2p": {"electrons_per_atom": 4.6, "centre_eV": -3.66, "lower_mark_eV": -7.8, "upper_mark_eV": -0.9}}, "shares_within_0.3_eV_of_the_valence_band_top_percent": {"N 2p": 94, "Si 3p": 2, "the rest": 4}, "shares_within_0.3_eV_of_the_conduction_band_bottom_percent": {"Si 3p": 53, "N 2p": 4, "the rest": 43}, "shares_of_the_highest_filled_state_percent": {"N 2p": 96, "Si 3p": 2, "the rest": 2}, "shares_of_the_lowest_empty_state_percent": {"Si 3p": 59, "N 2p": 4, "the rest": 37}}, "structure": {"cell": {"a": 9.486, "b": 5.659, "c": 5.002}, "sites": [["K", "4a", 0, 0.148, 0], ["Si", "8b", 0.1745, 0.3592, 0.4929], ["N", "4a", 0, 0.3289, 0.5055], ["N", "8b", 0.2385, 0.3811, 0.1578]], "relaxed_in": "r²SCAN", "starting_structure": "a calculated one from the Materials Project"}, "ground_state": {"method": "r²SCAN", "program": "our DFT code", "energy_above_hull_meV_per_atom": 21, "magnetic_order": "none"}, "notes_on_the_results": {"notes": ["The highest energy at which K 3p holds most of the states is −12.23 eV, and the next band begins 2.25 eV above that.", "The rest of the states lies in shells that aren't named, such as most elements' outer s, or in no orbital, as between the atoms. At the conduction-band bottom it is so large that the named shells are a poor description. Most metals' empty p shells aren't projected on, so their neighbours' counts and shares take in part of that weight.", "The remaining notes are on the crystal's structure and ground state.", "The crystal lies 21 meV per atom above another structure of this formula, one built by analogy with a form of KSi₂P₃, in space group C2/c."]}, "run_times": {"this_property": ["Our DFT code, r²SCAN single point with density of states (12 atoms, 5×5×5 k-mesh, 1,584-point k-mesh for the density of states): 29 s on 16 vCPUs (Intel Xeon)."]}}